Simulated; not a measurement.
{"formula": "Nb4FeP", "space_group": "P4/mcc", "property": "phonon-limited electrical resistivity", "method": {"name": "An attempt at harmonic phonons and their coupling to the electrons by linear response in r²SCAN, without spin–orbit coupling, and then at the Boltzmann equation, whose result our own script scales to the converged plasma energy", "program": "dft", "known_error": "In our tests it gave 0.35 to 1.6 times the measured resistivities of 37 compounds, and typically 0.85 times."}, "notes": ["Spin fluctuations are left out, and if they are strong here they would add to the resistivity.", "The remaining notes are on the crystal's structure and ground state.", "r²SCAN puts the magnetic metals Cr, Fe and Co too low in energy beside many of their compounds, so one that has been made can seem unstable, most of all where that element is among its competing phases.", "r²SCAN can give a metal moments that are too large, or that the real one lacks, and can choose the wrong order."], "caution": "Some of these results are doubtful; see the notes after them.", "structure": {"cell": {"a": 6.168, "c": 4.992}, "sites": [["Nb", "8m", 0.1622, 0.3378, 0], ["Fe", "2a", 0, 0, 0.25], ["P", "2c", 0.5, 0.5, 0.25]], "relaxed_in": "r²SCAN", "starting_structure": "a calculated one from the Materials Project"}, "values": {"resistivity_300K_microohm_cm": null}, "ground_state": {"method": "r²SCAN", "program": "dft", "energy_above_hull_meV_per_atom": 131, "magnetic_order": "ferromagnetic"}, "notes_on_the_results": {"notes": ["No value is given. The ground state has moments, which a run in PBEsol didn't keep, and this calculation is of the crystal without them.", "The run's numbers follow all the same. They may be far off.", "The DFT code relaxed the crystal again in r²SCAN, where its volume is 0.6% smaller and its cell's proportions change by 4%. Linear response gave its harmonic phonons and their coupling to the electrons, on a mesh that stands for a supercell 12 Å wide. The electrons' smearing of 0.4 eV, with which the phonons were calculated, can hide a weak charge-density wave. For the sums over the Fermi surface, the phonons and their coupling were interpolated onto a much denser mesh.", "By the Boltzmann equation, phonons give a perfect crystal 200 μΩ cm at 300 K, as the inverse of its mean conductivity. It is 219 in the plane of a and b, and 171 along c.", "Carriers, in r²SCAN: a plasma energy of 2.63 eV, 0.99 states per eV per atom at the Fermi level, and a root mean square speed of 0.21 × 10⁶ m/s. The plasma energy is a root mean square over directions. It is 2.47 in the plane of a and b, and 2.94 along c. The density of states is averaged over much less than 0.1 eV, and a mean over that range differs from it.", "Scattering: λ = 1.23, and λ_tr = 1.24 with each collision counted by how much it turns the current. Half of λ_tr comes from phonons under 14.9 meV. The lifetime, by Drude's formula, is 3.53 fs.", "In μΩ cm, the resistivity is 1207 λ_tr over the square of the plasma energy in eV, times 0.96 for how fully 300 K excites the phonons, and times 0.96 for the rest: the current favours the states that scatter least, and the bands change within kT of the Fermi level. With only the temperature and the phonons' excitation changed, as in Ziman's formula, it rises by 0.360% per K at 300 K, and falls to 32.7 μΩ cm at 77 K, where that formula errs high. Half of the resistivity at 77 K comes from phonons under 13.4 meV.", "The mean free path, weighted by the current, is 1.02 nm. That is so short that a real crystal's resistivity would begin to saturate, below this value. A square wire 8 nm wide along c, the best of three directions at right angles, would have 182 μΩ cm, if its walls scatter every electron diffusely. Wires in other directions may differ: in our two tests on cubic metals, they gave up to 7% more in NiAl, and about twice as much in ReO₃.", "By Drude's formula, the resistivity is scaled from the plasma energy on the Fermi surface's mesh to the converged one. The mean free path isn't scaled, and its change with the mesh isn't given. With an eighth of the points on the mesh for the Fermi surface, the resistivity comes out within 1%, and the wire's differs by 2%. The full mesh's density of states is within 3% of the converged one. The phonons' own mesh wasn't refined. At q = (0.5, 0, 0) and q = (0.5, 0, 0.5) in the reciprocal axes of the cell that is given, where a distortion would double the primitive cell, the phonons are merely interpolated, so an instability there could be missed."]}, "run_times": {"this_property": ["r²SCAN single point, 2 runs (12 atoms): 6 s (48 k-points) and 22 s (448 k-points) on 4 vCPUs (AMD EPYC).", "r²SCAN relaxation (12 atoms, 180 k-points, 6 steps): 12 s on 16 vCPUs (AMD EPYC).", "r²SCAN DFPT electron–phonon coupling with its ground state, Boltzmann resistivity and Eliashberg equations (12 atoms, 216 k-points, 8-point q-mesh, 4,096-point fine k- and q-mesh): 35 min on 60 vCPUs (Intel Xeon).", "Together these used 35 vCPU-hours."]}}